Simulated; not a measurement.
{"formula": "Cs5Br4F", "space_group": "I4", "property": "orbital make-up of the electronic states", "method": {"name": "r²SCAN+rVV10, with Löwdin's projections of the states", "program": "our DFT code", "known_error": "In our tests on 61 crystals, our DFT code and VASP agreed within 0.05 eV on a centre and 1 point on a share nine times in ten, but another choice of orbitals often changes a share by 10 to 60% of itself, and typically moves a centre by 0.1 eV, or by 0.3 for an early metal's d and 0.7 for a metal's p."}, "notes": ["Our DFT code projects the states on free atoms' orbitals, made orthogonal by Löwdin's method, and our own script averages over energy, so counts and shares are approximate.", "A shell's centre is the mean energy of the middle 80% of its filled states, over all its element's atoms, and its marks are the means around their 10% and 90% points. Its count includes its share of the bonds, so a formally empty shell has one too.", "What a shell has below the lowest energy that is counted, as in the 2s bands of N, O and F, is left out, so its count can be short.", "Energies are from the valence-band top, and states are counted down to −12 eV, or −17 for Cs 5p. A shell may have gaps between its marks, so its centre is a mean and needn't be a level. Weight in a distant band can pull a mark far out, and the centre too.", "The shares of the highest filled and the lowest empty state are means over any states that are degenerate with them. Those within 0.3 eV can differ, since a flatter band nearby can outweigh that state.", "The empty d shell of Cs isn't projected on, so the other atoms' shares take in part of that weight.", "These states are calculated without spin–orbit coupling, which would split Br 4p and Cs 5p.", "The remaining notes are on the crystal's structure and ground state.", "The gap of a halide in r²SCAN+rVV10 is typically 25 to 35% too narrow, by our tests."], "caution": "Some of these results are doubtful; see the notes after them.", "values": {"filled_shells": {"Cs 5p": {"electrons_per_atom": 6.0, "centre_eV": -6.35, "lower_mark_eV": -6.6, "upper_mark_eV": -6.2}, "Br 4p": {"electrons_per_atom": 5.8, "centre_eV": -0.34, "lower_mark_eV": -0.7, "upper_mark_eV": -0.1}, "F 2p": {"electrons_per_atom": 5.9, "centre_eV": -1.09, "lower_mark_eV": -1.1, "upper_mark_eV": -0.9}}, "shares_within_0.3_eV_of_the_valence_band_top_percent": {"Br 4p": 95, "the rest": 4}, "shares_within_0.3_eV_of_the_conduction_band_bottom_percent": {"Br 4p": 1, "the rest": 98}, "shares_of_the_highest_filled_state_percent": {"Br 4p": 97, "the rest": 3}, "shares_of_the_lowest_empty_state_percent": {"the rest": 100}}, "structure": {"cell": {"a": 10.933, "c": 7.131}, "sites": [["Cs", "2a", 0, 0, 0], ["Cs", "8c", 0.0901, 0.2648, 0.4429], ["Br", "8c", 0.0859, 0.3042, 0.9402], ["F", "2a", 0, 0, 0.4032]], "relaxed_in": "r²SCAN+rVV10", "starting_structure": "a calculated one from the Alexandria database"}, "ground_state": {"method": "r²SCAN+rVV10", "program": "our DFT code", "energy_above_hull_meV_per_atom": 69, "magnetic_order": "none"}, "notes_on_the_results": {"notes": ["The highest energy at which Cs 5p holds most of the states is −6.12 eV, and the next band begins 4.95 eV above that.", "The rest of the states lies in shells that aren't named, such as most elements' outer s, or in no orbital, as between the atoms. At the conduction-band bottom it is so large that the named shells are a poor description. Most metals' empty p shells aren't projected on, so their neighbours' counts and shares take in part of that weight."]}, "run_times": {"this_property": ["Our DFT code, r²SCAN+rVV10 single point with density of states (10 atoms, 5×5×5 k-mesh, 10×10×10 k-mesh for the density of states): 97 s on 16 vCPUs (Intel Xeon)."]}}